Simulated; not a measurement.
{"series": "Ti(CH2)Cl3*, on the clean faces of conductors", "what_changes": "the face", "about": "These values are gathered from the members' own records, and the series may have further members that aren't given here. A pair of members is compared in the methods that have both. The methods disagree on it if two put it in opposite orders, each by more than any stated margin, and it's otherwise too close to tell if one is within that margin. Signs are counted likewise. A percentage is null where the mean size is within the margin. Agreement between methods doesn't show that they're right.", "quantities": [{"quantity": "the energy of Ti(solid) + CH4(g) + 3 HCl(g) → Ti(CH2)Cl3* + 2.5 H2(g), in eV", "methods_and_checks": ["Plane-wave PAW DFT. rev-vdW-DF2 made the structures and vibrations, from starts that learned potentials proposed, and r²SCAN+rVV10, optB88-vdW and RPBE are single points on those structures. optB88-vdW is close kin to rev-vdW-DF2, so their agreement shows little, and RPBE has no dispersion, so it binds large fragments too weakly. A star marks what is adsorbed. Each fragment is alone in its cell on a clean face, where a film that grows is crowded and rough. Energies are electronic, with no zero-point energy unless they say so. Against 9 binding energies of H, O and small molecules on Ru, Rh and Ir, derived from measurements, the mean absolute error was 0.33 eV (29% of the mean size) in rev-vdW-DF2, 0.49 (43%) in r²SCAN+rVV10, 0.33 (29%) in optB88-vdW and 0.29 (25%) in RPBE. In rev-vdW-DF2, all of them were too strong. RPBE's error is mostly that of NH₃ and two alkanes, which it binds too weakly or not at all. In rev-vdW-DF2, 7 differences between them of over 0.2 eV (0.61 on average) were 25% off, and 100% had the right sign. So rev-vdW-DF2 missed our pass mark (0.2 eV and 25%, with differences under 50% off and 85% right in sign). Trends between faces are barely tested. No measured case had a halogen, a precursor or a large ligand, or was on Mo or a compound. In all 26 whole reactions that were checked against tabulated enthalpies (of metal halides, carbonyls and RuO₄), all four methods put the way from the gaseous precursor to the film too far uphill, by a mean 1.6 to 1.9 eV a molecule (47% to 57% of the mean size). Their spread doesn't show this error, and how it's shared among the steps is unknown."], "members": [{"member": "Al₃Ti(110)", "note": "In DFT 1 of its 4 starts didn't stay whole, and the lowest of those became Ti(CH2)Cl2* + Cl*, so this minimum may be a high and short-lived one, whose energy is no guide to how strongly the face binds it.", "rev-vdW-DF2": -4.58, "r²SCAN+rVV10": -4.83, "optB88-vdW": -4.84, "RPBE": -3.18}, {"member": "C49-TiSi₂(021)", "rev-vdW-DF2": -4.18, "r²SCAN+rVV10": -4.41, "optB88-vdW": -4.42, "RPBE": -2.71}, {"member": "C54-TiSi₂(111)", "rev-vdW-DF2": -3.65, "r²SCAN+rVV10": -3.85, "optB88-vdW": -3.91, "RPBE": -2.26}, {"member": "C54-TiSi₂(131)", "note": "In DFT 1 of its 5 starts didn't stay whole, and the lowest of those became TiCl3* + CH2*, so this minimum may be a high and short-lived one, whose energy is no guide to how strongly the face binds it.", "rev-vdW-DF2": -6.13, "r²SCAN+rVV10": -6.5, "optB88-vdW": -6.3, "RPBE": -4.25}, {"member": "TiN(100)", "rev-vdW-DF2": -5.58, "r²SCAN+rVV10": -6.3, "optB88-vdW": -6.0, "RPBE": -3.77}, {"member": "Ti₅Si₃(0001)", "note": "It has no spin in r²SCAN+rVV10, which would make the slab a stronger magnet. Its energy includes rev-vdW-DF2's change with spin less the clean slab's, of -0.02 eV. It had the program's warning on its electronic state: unconfirmed state.", "rev-vdW-DF2": -5.72, "r²SCAN+rVV10": -6.01, "optB88-vdW": -5.9, "RPBE": -3.8}, {"member": "γ-TiAl(110)", "rev-vdW-DF2": -4.68, "r²SCAN+rVV10": -4.97, "optB88-vdW": -4.92, "RPBE": -3.25}], "agreement": {"margin": 0.05, "all methods but RPBE": {"on_each_member's_sign": {"agree": 7, "disagree": 0}, "on_each_pair's_order": {"agree": 20, "disagree": 1}}, "all methods": {"on_each_member's_sign": {"agree": 7, "disagree": 0}, "on_each_pair's_order": {"agree": 20, "disagree": 1}}, "r²SCAN+rVV10 against rev-vdW-DF2": {"on_each_member's_sign": {"agree": 7, "disagree": 0}, "on_each_pair's_order": {"agree": 20, "disagree": 1}, "mean_difference": -0.336, "mean_absolute_difference_as_percent_of_the_mean_size": 6.8, "mean_absolute_difference_in_changes_between_members_as_percent_of_their_mean_size": 16.3}, "optB88-vdW against rev-vdW-DF2": {"on_each_member's_sign": {"agree": 7, "disagree": 0}, "on_each_pair's_order": {"agree": 20, "disagree": 1}, "mean_difference": -0.253, "mean_absolute_difference_as_percent_of_the_mean_size": 5.1, "mean_absolute_difference_in_changes_between_members_as_percent_of_their_mean_size": 8.1}, "RPBE against rev-vdW-DF2": {"on_each_member's_sign": {"agree": 7, "disagree": 0}, "on_each_pair's_order": {"agree": 20, "disagree": 0, "too_close_to_tell": 1}, "mean_difference": 1.61, "mean_absolute_difference_as_percent_of_the_mean_size": 32.7, "mean_absolute_difference_in_changes_between_members_as_percent_of_their_mean_size": 25.4}}}]}